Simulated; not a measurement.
{"formula": "BaLa2ZnO5", "space_group": "I4/mcm", "property": "band gap under pressure", "method": {"name": "r²SCAN, from cells of slightly less and more volume with the shape and atoms relaxed, at 0 K", "program": "dft", "known_error": "In our tests of r²SCAN on nine mostly stiff crystals without moments, the gap's dE/d ln V was on average 1.0 eV from the measured one and its dE/dP 7 meV per GPa, though a soft crystal's error per GPa can be many times that."}, "notes": ["The remaining notes are on the crystal's structure and ground state.", "The gap in r²SCAN is typically 20 to 30% too narrow, by our tests."], "caution": "Some of these results are doubtful; see the notes after them.", "structure": {"cell": {"a": 6.905, "c": 11.588}, "sites": [["Ba", "4a", 0, 0, 0.25], ["La", "8h", 0.1747, 0.6747, 0], ["Zn", "4b", 0, 0.5, 0.25], ["O", "4c", 0, 0, 0], ["O", "16l", 0.1452, 0.6452, 0.3661]], "relaxed_in": "r²SCAN", "starting_structure": "a measured one from the Crystallography Open Database"}, "values": {"gap_slope_with_pressure_meV_per_GPa": -10.8, "gap_slope_with_log_volume_eV": 1.27, "least_direct_gap_slope_with_log_volume_eV": 0.26, "hydrostatic_bulk_modulus_GPa": 118}, "ground_state": {"method": "r²SCAN", "program": "dft", "energy_above_hull_meV_per_atom": 0, "band_gap_eV": 3.59, "magnetic_order": "none"}, "notes_on_the_results": {"notes": ["With 2% less and more volume (steps of 0.02 in ln V), and the shape and atoms relaxed, the pressure changes by +2.46 and −2.26 GPa, which is a bulk modulus of 118 GPa. Each 1% of volume changes a by 0.34% and c by 0.33%.", "The r²SCAN gap changes by −24 meV when squeezed and by +27 meV when stretched, so dE/d ln V is 1.27 eV and dE/dP is −10.8 meV per GPa.", "The least direct gap changes by −5 meV when squeezed and by +6 meV when stretched, so its dE/d ln V is 0.26 eV and its dE/dP is −2.2 meV per GPa.", "A slope of under 1 eV in the volume is within the method's error, so even its sign is unsure."]}, "run_times": {"this_property": ["r²SCAN relaxation in a fixed cell, 5 runs (18 atoms, 128 k-points): from 8 s (1 step) to 11 s (4 steps) on 16 vCPUs (AMD EPYC), summing to 47 s.", "r²SCAN single point with band energies, 3 runs (18 atoms, 32 k-points, bands at 32 k-points): 13 to 15 s each on 4 vCPUs (AMD EPYC), summing to 42 s.", "Together these used 15 vCPU-minutes."]}}